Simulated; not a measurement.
{"formula": "MgCr4Se8", "space_group": "F-43m", "property": "lattice thermal conductivity", "of": {"temperature_K": 600}, "method": {"name": "the phonons' Boltzmann equation with three-phonon, four-phonon and isotope scattering but none by electrons or spins, and wave-like tunnelling between branches, on forces from r²SCAN", "program": "The DFT code, phono3py 4.13 and FourPhonon 1.3, with our own scripts for the force constants", "known_error": "In our test on six metals, against the lattice's part in published calculations that have the electrons' scattering, three came within 15% and three were about 2 to 4 times too high, and four carbides and nitrides that we checked for their high values were 4 to 9 times too high."}, "notes": ["The crystal is taken as perfectly ordered, and any mixing of its elements on one kind of site, as in a solid solution, would usually lower the conductivity, and greatly if their masses differ widely.", "The conductivity is a mean over directions, for the perfect lattice as it is at 0 K, whether or not that survives to this temperature.", "The force constants were fitted to the forces in 60 randomly displaced supercells, without the long-range forces of Born charges, which need a gap.", "The forces are those of the ferromagnetic state that was calculated, at 0 K. Heat that the spins carry is left out, and so is their scattering of phonons. That scattering would lower the lattice's part, above all where the spins are disordered.", "In r²SCAN the crystal has no gap, or one of under 0.1 eV. Heat that electrons carry, which is most of a good metal's, is left out, and so is their scattering of phonons. In our test, InAs, InSb and black phosphorus, whose calculated gaps are under 0.1 eV, came within 13% of their measured conductivities. Cu, TiC and θ-TaN came within 15% of the lattice's part in published calculations that have that scattering, but W was 4 times as high. Al was about 2 to 3.5 times as high as published even without it. TiN, HfN, TaC and NbC, which were checked for their high values, were 4 to 9 times as high as published lattice parts.", "The strongest bonds set the cubic forces' share, which says little of a loosely held atom.", "The carriers' medians are weighted by the heat that each mode carries, and that of the free path needn't be the product of the other two. These medians follow whichever modes still carry the heat, so more scattering can raise them.", "Branches are counted from the lowest at each wavevector.", "The phonons' mesh has 729 wavevectors, and a listed mode's share of the heat is that of all its equivalent wavevectors together. The modes nearest Γ also stand for the longer waves that the mesh misses, so their shares, and those of the lowest frequencies, depend on the mesh. The four-phonon rates are sampled at random, so the lifetime and share of a mode that is scattered mostly that way can be far off.", "Tunnelling between branches is in the conductivity, and is left out of the shares of the heat and of the medians.", "An element's sites are numbered in the order in which the structure lists them.", "The heat capacity and the diffusivity too are the vibrations' alone.", "The supercells' electrons are smeared by 0.2 eV, which weakens any anomaly that comes from the Fermi surface.", "Wavevectors q are in the reciprocal axes of the conventional cell.", "The remaining notes are on the crystal's structure and ground state.", "Without a U, r²SCAN can turn an insulating sulfide or selenide with moments into a metal, as r²SCAN did GaV₄S₈ in our tests, though most such metals had no gap in HSE06 either.", "r²SCAN can give a metal moments that are too large, or that the real one lacks, and can choose the wrong order."], "caution": "Some of these results are doubtful; see the notes after them.", "values": {"conductivity_W_per_m_K": 1.8, "isotopically_pure_conductivity_W_per_m_K": 1.8, "conductivity_in_100_nm_grains_W_per_m_K": 1.3, "frequency_below_which_heat_is_carried_in_100_nm_grains_cm-1": {"50%": 41, "90%": 100}, "percent_of_heat_by_the_lowest_three_branches_in_100_nm_grains": 78, "lattice_thermal_diffusivity_mm2_per_s": 0.96, "isochoric_heat_capacity_MJ_per_m3_K": 1.85, "heat_carriers": {"median_free_path_nm": 28, "median_speed_km_per_s": 1.8, "median_lifetime_ps": 13, "percent_of_heat_capacity_that_carries_half_the_heat": 0.76}, "frequency_below_which_heat_is_carried_cm-1": {"50%": 32, "90%": 84}, "percent_of_heat_by_frequency_cm-1": {"0 to 20": 15, "20 to 40": 45, "40 to 60": 21, "60 to 80": 7, "80 to 100": 4, "100 to 120": 3, "over 120": 4}, "percent_of_heat_by_branch": {"1": 26, "2": 30, "3": 29, "4": 3, "5": 2, "6": 2, "7 to 39": 9}, "modes_that_carry_the_most_heat": [{"branch": 3, "at": "q = (1/9, 1/9, 1/9)", "equivalent_wavevectors": 8, "frequency_cm-1": 24, "speed_km_per_s": 3.9, "lifetime_ps": 37, "percent_of_heat": 9.8}, {"branch": 3, "at": "q = (2/9, 0, 0)", "equivalent_wavevectors": 6, "frequency_cm-1": 26, "speed_km_per_s": 3.5, "lifetime_ps": 29, "percent_of_heat": 4.4}, {"branch": 3, "at": "q = (1/3, 1/9, 1/9)", "equivalent_wavevectors": 24, "frequency_cm-1": 43, "speed_km_per_s": 3.2, "lifetime_ps": 10, "percent_of_heat": 3.9}, {"branch": 1, "at": "q = (1/9, 1/9, 1/9)", "equivalent_wavevectors": 8, "frequency_cm-1": 11, "speed_km_per_s": 1.8, "lifetime_ps": 72, "percent_of_heat": 3.9}, {"branch": 2, "at": "q = (1/9, 1/9, 1/9)", "equivalent_wavevectors": 8, "frequency_cm-1": 11, "speed_km_per_s": 1.8, "lifetime_ps": 72, "percent_of_heat": 3.9}, {"branch": 1, "at": "q = (1/3, 1/9, 1/9)", "equivalent_wavevectors": 24, "frequency_cm-1": 22, "speed_km_per_s": 2.0, "lifetime_ps": 22, "percent_of_heat": 3.4}, {"branch": 3, "at": "q = (2/9, 2/9, 0)", "equivalent_wavevectors": 12, "frequency_cm-1": 38, "speed_km_per_s": 3.3, "lifetime_ps": 14, "percent_of_heat": 3.3}, {"branch": 2, "at": "q = (1/3, 1/9, 1/9)", "equivalent_wavevectors": 24, "frequency_cm-1": 23, "speed_km_per_s": 1.8, "lifetime_ps": 21, "percent_of_heat": 2.7}], "heat_capacity_weighted_anharmonic_linewidth_percent_of_frequency": 4.1, "that_linewidth_without_four_phonon_scattering_percent": 1.6, "cubic_forces_at_classical_thermal_displacements_percent_of_harmonic": 29, "four_phonon_percent_of_heat_carrying_phonons_scattering": 16, "tunnelling_percent_of_conductivity": 10}, "structure": {"cell": {"a": 10.46}, "sites": [["Mg", "4a", 0, 0, 0], ["Cr", "16e", 0.3815, 0.3815, 0.3815], ["Se", "16e", 0.1378, 0.1378, 0.1378], ["Se", "16e", 0.6205, 0.6205, 0.6205]], "relaxed_in": "r²SCAN", "starting_structure": "a calculated one from the Alexandria database"}, "ground_state": {"method": "r²SCAN", "program": "dft", "energy_above_hull_meV_per_atom": 46, "magnetic_order": "ferromagnetic"}, "notes_on_the_results": {"notes": ["The conductivity would be 18% higher without four-phonon scattering, and unchanged in the relaxation-time approximation.", "Our own correction for the longest sound waves, which phono3py's mesh samples poorly, gives 13% of the conductivity.", "The grains' walls are taken to scatter every phonon. The conductivity in grains includes 0.17 W/(m K) of tunnelling, which was calculated again with the walls' scattering added to the modes' widths.", "Tunnelling isn't calculated again for the mean values without four-phonon scattering and with one isotope of each element, but is held at 0.17 W/(m K).", "By the fitted force constants, the lowest optical mode at Γ is 86 cm⁻¹, with 74% of its kinetic energy on Se (39% on Se2 and 35% on Se1) and 26% on Cr; and the lowest mode of the waves that double the cell, at L, is 40 cm⁻¹, moving the atoms mostly across the wavevector, with 73% of its kinetic energy on Se (39% on Se1 and 35% on Se2) and 24% on Cr. A mode can be low because its atoms are heavy, so these shares needn't show which atom is held most loosely.", "At 600 K its phonons are strongly damped. Heat then also shifts their frequencies, which is left out, and can change the value by a third or more.", "A separate calculation of its harmonic spectrum, by frozen waves, found no imaginary mode at its own wavevectors."]}, "run_times": {"this_property": ["Drawing of randomly displaced supercells: 1 s on 4 vCPUs (AMD EPYC).", "r²SCAN single point, 64 runs (spin-polarised): from 50 s (39 atoms, 24 k-points) to 3.3 min (65 atoms, 45 k-points) on 16 vCPUs, summing to 99 min.", "phono3py and FourPhonon, phonon Boltzmann transport with three-phonon scattering and randomly sampled four-phonon processes, after a fit of force constants to given forces (13 atoms, 729 three-phonon q-points): 74 s on 16 vCPUs (AMD EPYC).", "Together these used 27 vCPU-hours."]}}